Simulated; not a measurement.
{"molecule": "NbO", "what": "The cross section and rate for the ionisation of niobium monoxide by electrons, with its polarisability, in the gas", "formula": "NbO", "about": "Each species is calculated as one molecule in vacuum, in its lowest form found. Molecules are chosen to fill series, and some have never been made.", "series": ["The ions of MO, in the gas", "The ions of NbX (X doubly bound), in the gas", "The ions of Nb(O)Hₙ, in the gas", "The ions of Nb(O)Meₙ, in the gas", "The ions of NbOFₙ, in the gas", "The ions of NbOClₙ, in the gas", "The ions of NbOBrₙ, in the gas", "The ions of NbO(NH2)ₙ, in the gas", "The ions of NbO(OH)ₙ, in the gas", "The ions of NbO(OMe)ₙ, in the gas"], "method": {"structure": "The lowest form found of the neutral, a quartet, from starts that the learned potential OrbMol-v2 proposed. It was relaxed in ωB97X-D3(BJ), in PySCF.", "cross_section": "The binary-encounter-Bethe (BEB) model of Kim and Rudd (Phys. Rev. A 50, 3954), a formula with no fitted constant, on the binding and kinetic energies of Hartree–Fock orbitals from PySCF 2.15.1. Those are in def2-TZVP. The level with the largest share (99%) of the orbital that ωB97X-D3(BJ)'s ion lacks is moved to ωB97M-V's vertical ionisation energy, as is any that lies above that, and the others keep Hartree–Fock's energies, which are often too deep. The rates depend strongly on those levels, so they're rougher than the peak. It's the total over all the ions that a collision gives, but leaves out excitation followed by autoionisation. Orbitals of like energies are listed together. Atoms beyond Ne have that basis uncontracted, and SBKJC core potentials, after Huo and Kim (Chem. Phys. Lett. 319, 576). Ionisation from those cores is left out.", "on_G₀W₀'s_levels": "The same sum, on ωB97X-D3(BJ)'s orbitals in that basis, with their binding energies from PySCF's G₀W₀ (density-fitted, by analytic continuation), and with no level moved. Each estimates a band of the photoelectron spectrum, without spin–orbit coupling, though beyond about 20 eV a real band often breaks up into satellites. Levels that DFT puts deeper than 40 eV only keep DFT's energies, and are marked so. A level's make-up is Löwdin's, in the free atoms' orbitals. Each spin has levels of its own, which only roughly stand for the ion's multiplets.", "dipole_and_polarisability": "ωB97M-V without its VV10 term, in PySCF, with all electrons in x2c-TZVPPall and diffuse functions. The polarisability is the electronic part alone, from the dipole in small static fields."}, "checks_against_measurements": ["On 1 measured peak cross section of a transition metal's compound, BEB on Hartree–Fock's levels is off by 0.30 Å² (2.0%), but that is too few to judge. BEB on G₀W₀'s levels is off by 9.7%.", "The rates, and the cross sections away from the peak, aren't checked.", "On 23 measured first photoelectron bands of transition metals' compounds (mostly closed shells), G₀W₀ is off by a mean of 0.25 eV (2.6%) and at most 0.7 eV, which passes the limit of 5% that was set beforehand. Their deeper levels aren't checked.", "On 16 measured polarisabilities (of hydrides, halides, three metallocenes and OsO4), ωB97M-V is off by a mean of 0.31 Å³ (3.6%), which passes the limit of 6% that was set beforehand, as do its trends. It had no case like this one, so this counts as unchecked."], "vertical_ionisation_energy_eV": {"ωB97M-V": 7.02, "PBE0-D3(BJ)": 7.31, "r²SCAN-D4": 7.48, "B2GP-PLYP-D3(BJ)": 7.1, "CCSD(T)": 7.18}, "Hartree–Fock_orbitals_[binding_eV,kinetic_eV,electrons]": [[7.1, 11.2, 1, "moved to the ionisation energy"], [9.4, 44.9, 2], [12.4, 50.0, 2], [13.0, 62.0, 1], [13.8, 58.1, 2], [14.0, 67.4, 1], [30.8, 81.0, 1], [32.3, 83.8, 1], [42.8, 46.3, 2], [46.5, 46.0, 1], [47.8, 44.8, 3], [73.4, 30.9, 1], [76.3, 30.3, 1], [558.8, 794.6, 2]], "BEB_cross_section_Å²": {"8 eV": 0.27, "10 eV": 0.863, "12 eV": 1.53, "15 eV": 2.57, "20 eV": 4.08, "30 eV": 5.69, "50 eV": 6.71, "70 eV": 6.87, "100 eV": 6.6, "200 eV": 5.26, "500 eV": 3.13, "1000 eV": 1.91}, "its_peak": {"eV": 66, "Å²": 6.87}, "BEB_rate_coefficient_for_Maxwellian_electrons_m³_per_s": {"kT = 2 eV": {"value": 9.3e-16, "with_the_methods'_highest_and_lowest_ionisation_energies": [7.1e-16, 9.3e-16]}, "kT = 3 eV": {"value": 4.4e-15, "with_the_methods'_highest_and_lowest_ionisation_energies": [3.7e-15, 4.4e-15]}, "kT = 5 eV": {"value": 1.8e-14, "with_the_methods'_highest_and_lowest_ionisation_energies": [1.6e-14, 1.8e-14]}, "kT = 10 eV": {"value": 6.6e-14, "with_the_methods'_highest_and_lowest_ionisation_energies": [6.2e-14, 6.6e-14]}}, "on_G₀W₀'s_levels": {"G₀W₀_levels_[binding_eV,kinetic_eV,electrons,make-up]": [[7.3, 12.6, 1, "80% Nb 5s"], [7.7, 43.9, 2, "99% Nb 4d"], [12.2, 55.6, 4, "76% O 2p, 22% Nb 4d"], [12.2, 65.7, 2, "72% O 2p"], [26.7, 84.6, 2, "80% O 2s"], [39.1, 45.8, 2, "100% Nb 4p"], [41.7, 45.0, 3, "96% Nb 4p", "DFT's"], [42.5, 45.0, 1, "90% Nb 4p", "DFT's"], [65.4, 30.9, 1, "98% Nb 4s", "DFT's"], [66.7, 30.8, 1, "98% Nb 4s", "DFT's"], [522.6, 793.8, 2, "100% O 1s", "DFT's"]], "BEB_cross_section_Å²": {"8 eV": 0.214, "10 eV": 1.08, "12 eV": 1.83, "15 eV": 3.17, "20 eV": 4.83, "30 eV": 6.59, "50 eV": 7.74, "70 eV": 7.89, "100 eV": 7.56, "200 eV": 5.98, "500 eV": 3.54, "1000 eV": 2.15}, "its_peak": {"eV": 65, "Å²": 7.9}, "BEB_rate_coefficient_for_Maxwellian_electrons_m³_per_s": {"kT = 2 eV": 1.1e-15, "kT = 3 eV": 5.3e-15, "kT = 5 eV": 2.2e-14, "kT = 10 eV": 7.8e-14}, "agreement": "Its first level, at 7.30 eV, is 4% above ωB97M-V's vertical ionisation energy. Its peak is 15% above that on Hartree–Fock's levels, and its rate at kT = 3 eV is 19% above theirs."}, "in_ωB97M-V": {"dipole_moment_D": 3.7, "mean_polarisability_Å³": 15.2}, "atoms_in_ωB97X-D3(BJ)_Å": "Nb 0.000 0.000 0.000; O -1.667 0.054 -0.132", "run_times": ["ωB97X-D3(BJ) relaxations of a neutral species, with its vibrations, and its single points in four functionals and with spin–orbit coupling, and its ions at that structure, its Hartree–Fock orbitals and its dipole in small fields, in PySCF (2 atoms): 241 s on 4 vCPUs (AMD EPYC).", "ωB97X-D3(BJ) single points of a neutral and its cation, with the neutral's Hartree–Fock orbitals and G0W0 levels, in PySCF (2 atoms): 10 s on 4 vCPUs (AMD EPYC)."]}